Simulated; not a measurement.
{"formula": "Cs4AgBr2Cl", "space_group": "P2/m", "property": "spin–orbit splittings at the band edges", "method": {"name": "r²SCAN with spin–orbit coupling", "program": "dft", "known_error": "In our tests on 11 semiconductors with no atom heavier than tellurium, r²SCAN's split-off energies were typically 5% under the measured ones (in Carrier and Wei, arXiv:cond-mat/0403409), while its gaps are usually too narrow, and its spin splittings have had only one test against measurement (Sakano et al., arXiv:1205.3005)."}, "notes": ["The bands, and so the gap, were made self-consistent with spin–orbit coupling, with no atom moved.", "The crystal has an inversion, which with time reversal keeps every level twofold, so no band's spins are split.", "Coordinates of k are in the reciprocal axes of the conventional cell.", "The remaining notes are on the crystal's structure and ground state.", "r²SCAN+rVV10 puts Cu's and Ag's filled d levels too high, so such a compound's gap is typically 1 to 2 eV too narrow, and can close."], "structure": {"cell": {"a": 8.823, "b": 5.07, "c": 8.828, "beta": 109.22}, "sites": [["Cs", "2m", 0.244, 0, 0.7396], ["Cs", "2n", 0.2513, 0.5, 0.2602], ["Ag", "1a", 0, 0, 0], ["Br", "1e", 0.5, 0.5, 0], ["Br", "1g", 0.5, 0, 0.5], ["Cl", "1f", 0, 0.5, 0.5]], "relaxed_in": "r²SCAN+rVV10", "starting_structure": "a calculated one from the Alexandria database"}, "values": {"r²SCAN_gap_without_the_coupling_eV": 2.4, "r²SCAN_gap_with_the_coupling_eV": 2.39, "valence_top_at": "zone-boundary point k = (0, 0.5, 0.5)", "conduction_bottom_at": "zone-boundary point k = (0.5, 0, 0)", "valence_spin_splitting_meV": 0, "valence_spin_splitting_coefficient_α_eV_Å": 0, "conduction_spin_splitting_meV": 0, "conduction_spin_splitting_coefficient_α_eV_Å": 0}, "ground_state": {"method": "r²SCAN+rVV10", "program": "dft", "energy_above_hull_meV_per_atom": 101, "magnetic_order": "none"}, "notes_on_the_results": {"notes": ["Without the coupling, neither edge is a threefold level that lies clear of the other bands, so no split-off energy is given."]}, "run_times": {"this_property": ["r²SCAN single point, 2 runs (8 atoms): 13 s (32 k-points) and 25 s (120 k-points) on 4 vCPUs (Intel Xeon).", "r²SCAN single point with band energies, 2 runs (8 atoms, 32 k-points): 16 s (bands at 22 k-points) and 24 s (bands at 47 k-points) on 4 vCPUs (Intel Xeon).", "r²SCAN+SOC single point with band energies (8 atoms, 32 k-points, with a search for the band edges over many further k-points): 19 s on 16 vCPUs (Intel Xeon).", "Together these used 10 vCPU-minutes."]}}